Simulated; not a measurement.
{"formula": "NiAu3Zn6", "space_group": "P2_1/m", "property": "plasma frequency and Fermi velocity", "method": {"name": "r²SCAN", "program": "The DFT code and BoltzTraP2 26.3.1", "known_error": "In our tests on 28 metals, its plasma frequencies missed the measured ones by 13% in the median and were mostly too high, most of all in the magnets Fe and FeSn, at 1.7 and 2.6 times the measured."}, "notes": ["BoltzTraP2 interpolated the bands from 10794 irreducible k-points. The sums over the Fermi surface are at 300 K, without spin–orbit coupling. The plasma frequency is Drude's, unscreened. All electrons are taken to have one mean free path λ, which isn't calculated. Correlations that make electrons heavier are left out."], "values": {"plasma_frequency_eV": 6.49, "rms_fermi_velocity_1e5_m_per_s": 9.03, "resistivity_times_mean_free_path_1e-16_ohm_m2": 11.1, "lowest_plasma_frequency_eV": 5.24, "highest_plasma_frequency_eV": 7.52, "resistivity_times_mean_free_path_along_best_axis_1e-16_ohm_m2": 8.46, "resistivity_times_mean_free_path_along_worst_axis_1e-16_ohm_m2": 16.2}, "structure": {"cell": {"a": 7.356, "b": 4.398, "c": 9.644, "beta": 111.1}, "sites": [["Ni", "2e", 0.1091, 0.25, 0.0721], ["Au", "2e", 0.3366, 0.25, 0.8811], ["Au", "2e", 0.7061, 0.25, 0.4815], ["Au", "2e", 0.9152, 0.25, 0.2707], ["Zn", "2e", 0.1089, 0.25, 0.5728], ["Zn", "2e", 0.2961, 0.25, 0.3535], ["Zn", "2e", 0.4854, 0.25, 0.1737], ["Zn", "2e", 0.5016, 0.25, 0.6648], ["Zn", "2e", 0.7389, 0.25, 0.9733], ["Zn", "2e", 0.9251, 0.25, 0.7974]], "relaxed_in": "r²SCAN", "starting_structure": "a calculated one from the Alexandria database"}, "ground_state": {"method": "r²SCAN", "program": "dft", "energy_above_hull_meV_per_atom": 38, "magnetic_order": "none"}, "notes_on_the_results": {"notes": ["The plasma frequency is 7.52 eV along b, 6.50 at 15° from the normal to the bc plane and 5.24 at 15° from c, with a root mean square of 6.49. On their own k-mesh, these sums have 0.29 states per eV and atom at the Fermi level.", "The resistivity times λ is 8.46 × 10⁻¹⁶ Ω m² along b, 11.2 at 18° from the normal to the bc plane and 16.2 at 18° from c, with a harmonic mean of 11.1."]}, "run_times": {"this_property": ["r²SCAN single point with band energies, 27 runs (20 atoms, 144 k-points): from 40 s (bands at 77 k-points) to 4.1 min (bands at 899 k-points) on 16 vCPUs (Intel Xeon), summing to 55 min.", "BoltzTraP2, band interpolation and Boltzmann transport, 4 runs (20 atoms, 11 bands): from 12 s (532 irreducible k-points) to 18 s (1,456 irreducible k-points) on 4 vCPUs (AMD EPYC), summing to 62 s.", "BoltzTraP2, band interpolation and Boltzmann transport, 2 runs (20 atoms, 11 bands): 45 s (4,005 irreducible k-points) and 5.5 min (10,794 irreducible k-points) on 32 vCPUs.", "Together these used 18 vCPU-hours."]}}